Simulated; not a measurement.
{"formula": "Fe3Co5", "space_group": "R-3m", "property": "Bader charges", "method": {"name": "r²SCAN, with Bader's analysis of the density", "program": "our DFT code", "known_error": "In our tests on over 100 crystals, our DFT code's and VASP's mean charges of an element differed by 0.01 e in the median, and by about 0.3 e at most, in perchlorates, where our DFT code's match a calculation with all the electrons."}, "notes": ["Sites are numbered by element in the order of the structure's list, and are given only where an element's atoms differ by 0.05 e or more.", "A Bader charge is not an oxidation state: in a salt it's usually smaller, and in an alloy it also counts how the atoms share the space.", "Our own script averages the atoms' charges, and gives any maximum of the density on a bond between two like atoms of a non-metal or metalloid to those atoms.", "Electrons between the atoms, as in an electride, count as an atom's unless the density has a maximum there.", "The remaining notes are on the crystal's structure and ground state.", "r²SCAN puts the magnetic metals Cr, Fe and Co too low in energy beside many of their compounds, so one that has been made can seem unstable, most of all where that element is among its competing phases.", "r²SCAN can give a metal moments that are too large, or that the real one lacks, and can choose the wrong order."], "values": {"mean_charges_e": {"Fe": 0.26, "Co": -0.16}, "charges_of_unlike_sites_e": {"Co1": -0.02, "Co2": -0.16, "Co3": -0.21}, "mean_basin_volumes_Å3": {"Fe": 10.8, "Co": 11.6}}, "structure": {"cell": {"a": 3.997, "c": 19.585}, "sites": [["Fe", "3a", 0, 0, 0], ["Fe", "6c", 0, 0, 0.2496], ["Co", "3b", 0, 0, 0.5], ["Co", "6c", 0, 0, 0.1248], ["Co", "6c", 0, 0, 0.3751]], "relaxed_in": "r²SCAN", "starting_structure": "a calculated one from the Alexandria database"}, "ground_state": {"method": "r²SCAN", "program": "our DFT code", "energy_above_hull_meV_per_atom": 19, "magnetic_order": "ferromagnetic"}, "run_times": {"this_property": ["Our DFT code, r²SCAN single point with Bader charges (8 atoms, 1,323 k-points, spin-polarised): 37 s on 16 vCPUs (AMD EPYC)."]}}